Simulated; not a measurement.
{"formula": "LiCdP", "space_group": "F-43m", "property": "an insulator's quasiparticle gap, as photoemission measures it", "method": {"name": "G₀W₀, starting from the crystal as relaxed in r²SCAN", "program": "dft", "settings": {"start": "HSE06"}, "as_run": ["G₀W₀ from HSE06, by the DFT code, on the structure that r²SCAN relaxed in the DFT code, with the screening's full dependence on frequency and without spin–orbit coupling or phonons."], "by_quantity": ["band gap, least direct gap: G₀W₀ from HSE06"], "in_general": "One step of many-body perturbation theory corrects a starting functional's band edges for screened exchange and correlation. Excitons, phonons and spin–orbit coupling, which usually lower absorption edges, are left out. Started from r²SCAN it averaged 0.1 eV above 24 simple solids' measured gaps, and started from HSE06 0.3, scattering by 0.2. From r²SCAN, shallow filled d levels left gaps too narrow, by 1.4 eV in CuCl and 0.5 in ZnO, probably partly because our basis is incomplete. The DFT code calculates the quasiparticle levels. Our own scripts extrapolate them in plane waves and k-points, interpolate the corrections onto the crystal's denser bands, and for heavy atoms may estimate spin–orbit coupling from its effect in r²SCAN."}, "notes": ["G₀W₀ from HSE06, by the DFT code, on the structure that r²SCAN relaxed in the DFT code, with the screening's full dependence on frequency and without spin–orbit coupling or phonons."], "structure": {"cell": {"a": 6.092}, "sites": [["Li", "4a", 0, 0, 0], ["Cd", "4b", 0.5, 0.5, 0.5], ["P", "4c", 0.25, 0.25, 0.25]], "relaxed_in": "r²SCAN", "starting_structure": "a calculated one from the Open Quantum Materials Database"}, "values": {"band_gap_by_G₀W₀_from_HSE06_in_eV": 1.58, "least_direct_gap_by_G₀W₀_from_HSE06_in_eV": 1.58, "excess_of_the_least_direct_gap_over_the_band_gap_by_G₀W₀_from_HSE06_in_eV": 0}, "notes_on_the_results": {"notes": ["Band gap by G₀W₀: 1.58 eV, direct, at Γ.", "In HSE06, G₀W₀'s two edge states lie 1.41 eV apart. With bare exact exchange in place of HSE06's exchange and correlation they would lie 6.2 eV apart, so screening takes back 4.6 eV. The quasiparticles' weights Z are 0.78 at the top and 0.80 at the bottom.", "Convergence: 343 k-points, with the screening and the empty bands cut off at 100 eV, give an unconverged 1.51 eV. Extrapolating the mesh, from 125 and 343 points, changes that by +0.01 eV. Extrapolating the basis, by runs with harder PAW files and cutoffs of up to 600 eV on a coarser mesh, from r²SCAN, changes it by +0.06 eV. The numerical error is about ±0.05 eV, mostly from the basis.", "Spin–orbit coupling changes r²SCAN's gap by under 0.02 eV."], "on_the_method": {"caveats": ["The numerical error is about ±0.05 eV, mostly from the basis."], "uncertainty_of_the_calculation": {"band gap": "0.05 eV"}}}, "run_times": {"this_calculation": ["G₀W₀@HSE06 quasiparticle energies with their ground state, 2 runs (3 atoms, 142 bands, 100 eV screening cutoff): 13 s (5×5×5 k-mesh) and 30 s (7×7×7 k-mesh) on 4 vCPUs (AMD EPYC).", "G₀W₀@r²SCAN quasiparticle energies with their ground state, 4 runs (3 atoms, 2×2×2 k-mesh): from 4 s (142 bands, 100 eV screening cutoff) to 30 s (1,900 bands, 600 eV screening cutoff) on 4 vCPUs (Intel Xeon), summing to 52 s.", "r²SCAN single point with band energies (3 atoms, 6×6×6 k-mesh, bands at 28 k-points): 4 s on 4 vCPUs (Intel Xeon).", "r²SCAN+SOC single point with band energies (3 atoms, 6×6×6 k-mesh, with a search for the band edges over many further k-points): 5 s on 4 vCPUs (AMD EPYC).", "Together these used 6.9 vCPU-minutes."]}}